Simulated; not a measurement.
{"formula": "Ba2AgZn3In4", "space_group": "P-4m2", "property": "relaxed structure and formation energy", "method": {"name": "r²SCAN", "program": "dft", "known_error": "On alloys and other crystals with few anions or none in our tests, it missed measured formation enthalpies by 0.05 eV per atom and volumes by 1.5% on average. Its competing phases and elements may have used any of our builds. Put on one zero, their energies agreed within 0.13 meV per atom in nine of ten, but about one magnetic run in fifty ended in another state."}, "notes": ["A learned potential took the relaxation's first steps, and DFT finished it. No distortion of lower symmetry was looked for, except any that an order of spins or orbitals brings, so the crystal may be unstable against one.", "The hull is built from a list of measured and predicted phases of these elements, in the same method. Most of those were relaxed by a learned potential and then loosely by DFT, which in a few left the potential's cell as it was.", "In our tests the cohesive energies of 22 transition metals missed by 0.4 eV per atom on average, and a compound carries its elements' errors in proportion.", "The states at the Fermi level are averaged over about 0.1 eV.", "A label such as Zn1 counts that element's sites, in the structure's order.", "The formation energy is relative to bcc Ba, fcc Ag, hcp Zn and tetragonal In.", "Our list of phases has no other structure of this formula, so none was compared."], "structure": {"cell": {"a": 4.767, "c": 11.398}, "sites": [["Ba", "2g", 0, 0.5, 0.2455], ["Ag", "1a", 0, 0, 0], ["Zn", "1b", 0.5, 0.5, 0], ["Zn", "2g", 0, 0.5, 0.6345], ["In", "1c", 0.5, 0.5, 0.5], ["In", "1d", 0, 0, 0.5], ["In", "2g", 0, 0.5, 0.8751]], "relaxed_in": "r²SCAN", "before_relaxation": {"source": "a calculated one from the Alexandria database", "space_group": "P-4m2", "cell": {"a": 4.882, "c": 11.229}, "sites": [["Ba", "2g", 0, 0.5, 0.2442], ["Ag", "1a", 0, 0, 0], ["Zn", "1b", 0.5, 0.5, 0], ["Zn", "2g", 0, 0.5, 0.633], ["In", "1c", 0.5, 0.5, 0.5], ["In", "1d", 0, 0, 0.5], ["In", "2g", 0, 0.5, 0.8765]]}}, "values": {"formation_energy_eV_per_atom": -0.38, "energy_above_hull_meV_per_atom": 55, "cohesive_energy_eV_per_atom": 2.48, "band_gap_eV": 0.0, "states_at_fermi_level_per_eV_per_atom": 0.46, "unenhanced_sommerfeld_coefficient_mJ_per_K2_per_mol_of_atoms": 1.09, "density_g_per_cm3": 6.65, "volume_Å3_per_atom": 25.9, "magnetic_order": "none", "dimensions_of_bonding": 3, "is_polar": false, "nearest_neighbours_Å": {"Zn–In": 2.74, "Ag–In": 2.78, "Ba–Zn": 3.64}, "neighbours": {"Ba": "6 Zn (4 at 3.64 and 2 at 3.68 Å), 8 In (4 at 3.64 and 4 at 3.75 Å) and 2 Ag at 3.68 Å", "Ag": "4 In at 2.78 Å, 4 Zn at 3.37 Å and 4 Ba at 3.68 Å", "Zn1": "4 In at 2.78 Å, 4 Ag at 3.37 Å and 4 Ba at 3.68 Å [distorted cuboctahedron]", "Zn2": "5 In (1 at 2.74 and 4 at 2.83 Å) and 4 Ba at 3.64 Å", "In1 and In2": "4 Zn at 2.83 Å, 4 In at 3.37 Å and 4 Ba at 3.75 Å [distorted cuboctahedron]", "In3": "3 Zn (1 at 2.74 and 2 at 2.78 Å), 2 Ag at 2.78 Å and 4 Ba at 3.64 Å"}, "lowest_mixture_of_other_formulas": [{"formula": "BaIn2", "space_group": "Imma", "share_of_atoms": 0.392, "formation_energy_eV_per_atom": -0.655, "structure_is_from": "the Materials Project"}, {"formula": "BaZn13", "space_group": "Fm-3c", "share_of_atoms": 0.323, "formation_energy_eV_per_atom": -0.216, "structure_is_from": "the Materials Project"}, {"formula": "BaAgIn3", "space_group": "I4mm", "share_of_atoms": 0.231, "formation_energy_eV_per_atom": -0.47, "structure_is_from": "OQMD"}, {"formula": "Ag", "share_of_atoms": 0.054}], "energy_above_that_mixture_meV_per_atom": 55}, "notes_on_the_results": {"notes": ["No lower state came from starting with parallel spins."]}, "run_times": {"relaxation_and_ground_state": ["The learned potential PET-MAD, first guess at the structure, which DFT may not use (10 atoms): 9 s on 4 vCPUs (Intel Xeon).", "r²SCAN single point, 5 runs (10 atoms): from 12 s (128 k-points, light settings) to 24 s (384 k-points) on 4 vCPUs (AMD EPYC), summing to 91 s.", "r²SCAN relaxation, 2 runs (10 atoms): 12 s (144 k-points, 5 steps) and 13 s (384 k-points, 4 steps) on 16 vCPUs (AMD EPYC).", "r²SCAN single point with band energies (10 atoms, 192 k-points, bands at 101 k-points): 15 s on 16 vCPUs (AMD EPYC).", "Together these used 17 vCPU-minutes."]}}